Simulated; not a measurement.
{"formula": "Na2(OH)I", "space_group": "P2_1/m", "property": "electric field gradients and quadrupole couplings", "method": {"name": "r²SCAN", "program": "dft", "known_error": "In our tests on 74 crystals, 83 quadrupole couplings of various elements lay typically 10% from the measured ones, and within 25% four times in five, though small ones can be far off."}, "notes": ["The gradients are for atoms at rest. Vzz is the tensor's principal value of largest size. A coupling is the size of eQVzz/h, for the isotope's tabulated quadrupole moment Q (Stone, IAEA, INDC(NDS)-0833, 2021). A site's number counts its element's sites in the structure's order.", "Spin–orbit coupling is left out, which can move the gradients at and beside I. In our tests it moved some heavy elements' by next to nothing, and Bi's in Bi₂Se₃ by over half.", "Our tests had no ²H. Where water or a CH₃, NH₃ or NH₄ group turns, a measured coupling is an average, and can be far smaller.", "The remaining notes are on the crystal's structure and ground state.", "The gap in r²SCAN is typically 20 to 30% too narrow, by our tests."], "caution": "Some of these results are doubtful; see the notes after them.", "structure": {"cell": {"a": 6.59, "b": 3.919, "c": 7.857, "beta": 108.14}, "sites": [["Na", "2e", 0.1811, 0.25, 0.4743], ["Na", "2e", 0.1862, 0.25, 0.8593], ["O", "2e", 0.8305, 0.25, 0.3333], ["H", "2e", 0.6765, 0.25, 0.2958], ["I", "2e", 0.6796, 0.25, 0.7975]], "relaxed_in": "r²SCAN", "starting_structure": "a calculated one, made by putting other elements into a structure from the Materials Project or the Crystallography Open Database and relaxing it with the learned potential PET-OMat"}, "values": {"sites": {"Na1": {"Vzz_1e21_V_per_m2": 0.49, "asymmetry": 0.14, "isotope": "23Na", "quadrupole_coupling_size_MHz": 1.24, "highest_NQR_line_MHz": 0.621}, "Na2": {"Vzz_1e21_V_per_m2": 1.08, "asymmetry": 0.97, "isotope": "23Na", "quadrupole_coupling_size_MHz": 2.7, "highest_NQR_line_MHz": 1.55}, "O": {"Vzz_1e21_V_per_m2": 13.0, "asymmetry": 0.09, "isotope": "17O", "quadrupole_coupling_size_MHz": 8.06, "highest_NQR_line_MHz": 2.41}, "H": {"Vzz_1e21_V_per_m2": 4.46, "asymmetry": 0.01, "isotope": "2H", "quadrupole_coupling_size_MHz": 0.308, "highest_NQR_line_MHz": 0.232}, "I": {"Vzz_1e21_V_per_m2": -13.3, "asymmetry": 0.12, "Vzz_axis": "along b", "isotope": "127I", "quadrupole_coupling_size_MHz": 222, "highest_NQR_line_MHz": 66.3}}}, "ground_state": {"method": "r²SCAN", "program": "dft", "energy_above_hull_meV_per_atom": 11, "magnetic_order": "none"}, "notes_on_the_results": {"notes": ["By Löwdin's projections, I's p orbital along the axis of Vzz holds 1.92 electrons, and the two across it 1.88 each on average. These counts move charge from anions to cations, so they compare only between sites with like neighbours, and to about 0.03 electron. In our tests an imbalance of under 0.2 electron followed the gradient poorly.", "Where the asymmetry is near 1, Vzz's sign and axis say little."]}, "run_times": {"this_property": ["r²SCAN single point with electric field gradients (10 atoms, 200 k-points): 20 s on 4 vCPUs (Intel Xeon).", "r²SCAN single point (10 atoms, 200 k-points): 40 s on 4 vCPUs (Intel Xeon).", "Together these used 4.0 vCPU-minutes."]}}